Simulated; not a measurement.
{"material": "amorphous Ge₂₅Sb₂₄Se₃₃Te₁₈", "family": "selector and phase-change alloys", "design": {"base": "Se", "second": "Ge", "second_percent": 25, "third": "Sb", "third_percent": 24, "fourth": "Te", "fourth_percent": 18}, "nominal_atomic_percent": {"Ge": 25.0, "Sb": 24.0, "Se": 33.0, "Te": 18.0}, "method": "One cell of this glass, which learned potentials quenched from the melt and DFT then relaxed. One cell's values scatter about the glass's. The melts were cooled under a load, which was chosen to bring six trial glasses near their measured densities. So fast a quench leaves more disorder than a real glass has, and the composition may really crystallise or unmix. VASP then calculated the cells in r²SCAN+rVV10 at one k-point, without spin. A cell counts as relaxed if no force is over 0.15 eV/Å. A learned potential proposes how the ions follow a strain or a field, and directions in which it slides are pinned. That can leave one cell's modulus a fifth too high. The moduli are Voigt's averages, an upper bound. Neighbours are counted within 0.4 Å of the sum of their covalent radii but not across four-membered rings, and their means are over the atoms. The mean bond length averages each kind of bond's median. The formation energy is from the elements' crystals and molecules, whose runs had their own cutoff and k-meshes, with no correction. The electrons' responses are plain r²SCAN's. The spectrum is of independent electrons on a finer mesh, with the empty bands raised by HSE06's shift. Tauc's line is fitted where α is 100,000 to 400,000 per cm. The index is at 1550 nm, from that spectrum alone. The index leaves out the defects' absorption, below the Tauc gap or under 0.25 eV in r²SCAN. A nearly gapless cell's index can be a fifth from the others'.", "check_against_measurements": {"summary": "Against measurements on chalcogenide films and glasses, this method's mean error, and its root-mean-square error in a change, were: density 3% low and 4% (32 cases, and 1 with no value); Young's modulus 14% low and 20% (32 cases); index 7% high and 11% (18 cases); dielectric constant κ 4% high and 24% (8 cases, and 2 with no value); Tauc gap 22% low and 29% (27 cases). Over amorphous materials of all sorts, they were 1% high and 2% for 50 bond lengths, and 1% high and 13% for 53 coordination numbers. Between like materials the Tauc gap did no better than predicting no change. There were too few cases to judge dielectric constant κ. No formation energy or thermal conductivity was compared.", "properties": {"density": {"bar": "met", "least_change_taken_as_resolved": "10%"}, "Young's modulus": {"bar": "missed, with an error in a change of 20%, against a bar of 13% and 44% for predicting no change", "least_change_taken_as_resolved": "22%"}, "refractive index": {"bar": "missed, with an error in a change of 11%, against a bar of 3.5% and 22% for predicting no change", "least_change_taken_as_resolved": "13%"}, "mean bond length": {"bar": "missed, with an error in a change of 2.7% among films, against a bar of 2% and 22% for predicting no change", "least_change_taken_as_resolved": "4%"}, "mean coordination number": {"bar": "missed, with an error in a change of 13% (15% among films), against a bar of 10% and 69% for predicting no change", "least_change_taken_as_resolved": "17%"}}, "failed": {"Tauc gap, between like materials": "an error in a change of 29%, against a bar of 9% and 24% for predicting no change"}}, "atoms_in_the_cell": {"Ge": 25, "Sb": 24, "Se": 33, "Te": 18}, "density_g_per_cm3": 5.213, "youngs_modulus_gpa": 22.173, "mean_coordination": 2.82, "mean_bond_length_angstrom": 2.671, "formation_energy_ev_per_atom": -0.066, "bulk_modulus_gpa": 18.609, "shear_modulus_gpa": 8.519, "failures": [], "structure_from_the_learned_potential": {"cubic_cell_side_angstrom": 14.429, "positions_angstrom": {"Ge": [[13.171, 7.227, 6.806], [11.167, 2.209, 13.11], [12.678, 5.861, 0.532], [14.229, 2.215, 10.377], [8.183, 5.855, 9.197], [11.112, 10.822, 8.382], [8.125, 2.047, 10.81], [1.724, 6.401, 13.696], [5.299, 0.582, 8.243], [8.971, 1.865, 1.73], [6.911, 14.359, 12.916], [10.846, 6.065, 3.96], [1.938, 12.679, 1.834], [11.08, 3.393, 9.848], [3.394, 12.216, 9.391], [3.242, 3.705, 3.306], [0.131, 11.139, 7.121], [2.004, 6.738, 3.354], [1.806, 3.933, 13.298], [12.548, 5.68, 12.162], [3.995, 5.514, 6.179], [12.998, 9.349, 11.332], [5.716, 11.866, 3.052], [7.563, 3.222, 6.967], [13.986, 11.217, 0.253]], "Sb": [[12.677, 1.695, 6.138], [8.816, 10.734, 11.068], [3.008, 9.113, 6.568], [3.841, 7.97, 14.093], [11.504, 13.681, 7.442], [4.979, 12.795, 13.989], [2.873, 9.146, 11.602], [3.598, 2.427, 0.148], [12.14, 13.201, 3.061], [2.683, 0.039, 13.359], [4.221, 7.246, 9.92], [9.19, 8.516, 12.946], [10.686, 11.71, 14.078], [6.928, 6.463, 3.395], [1.802, 0.162, 7.012], [6.516, 3.023, 1.43], [5.512, 9.078, 8.123], [12.158, 9.379, 3.882], [7.704, 5.587, 0.699], [13.11, 3.582, 1.993], [7.033, 0.192, 4.668], [5.525, 5.795, 13.246], [6.277, 9.529, 1.769], [3.984, 1.257, 11.018]], "Se": [[2.081, 14.209, 9.895], [13.707, 12.966, 8.566], [12.439, 9.532, 14.014], [13.21, 4.467, 9.759], [11.604, 11.947, 5.291], [1.856, 10.992, 14.308], [10.253, 11.531, 2.174], [13.167, 9.312, 8.299], [4.11, 7.566, 4.664], [7.544, 10.473, 14.177], [0.259, 7.144, 0.978], [10.212, 4.274, 11.945], [5.85, 13.985, 1.93], [12.645, 4.673, 4.421], [1.753, 4.621, 4.881], [11.326, 11.446, 10.8], [11.188, 7.317, 1.957], [12.893, 13.224, 14.036], [3.599, 5.465, 1.774], [7.249, 12.054, 4.895], [1.743, 10.555, 9.055], [11.269, 7.556, 11.104], [7.44, 14.047, 10.625], [14.311, 8.36, 4.898], [6.548, 2.322, 12.823], [8.104, 8.82, 3.464], [3.776, 1.83, 6.701], [2.223, 1.87, 2.259], [10.612, 3.515, 1.013], [0.293, 2.236, 7.701], [7.681, 0.703, 7.24], [8.872, 4.8, 4.059], [14.173, 11.395, 2.66]], "Te": [[8.937, 9.276, 8.68], [6.693, 6.723, 7.025], [13.949, 2.642, 13.406], [10.088, 4.03, 7.545], [10.592, 7.89, 5.844], [11.565, 0.917, 10.322], [9.271, 0.087, 14.161], [6.983, 7.384, 11.42], [6.401, 3.661, 9.375], [2.136, 6.739, 7.938], [3.256, 11.554, 3.878], [0.086, 0.452, 4.461], [5.672, 3.411, 4.248], [4.951, 11.304, 11.28], [2.525, 3.743, 10.787], [9.748, 0.892, 4.022], [0.621, 7.036, 11.418], [4.86, 12.479, 7.318]]}}, "structure_relaxed_by_dft": {"cubic_cell_side_angstrom": 14.536, "positions_angstrom": {"Ge": [[13.154, 7.524, 6.99], [11.229, 2.197, 13.163], [12.608, 6.108, 0.363], [0.167, 1.975, 10.372], [8.366, 5.842, 9.243], [11.076, 11.403, 8.463], [8.157, 1.929, 11.118], [1.582, 6.441, 13.901], [5.26, 0.364, 7.928], [9.016, 1.838, 1.81], [6.742, 14.499, 13.205], [10.784, 6.279, 3.72], [2.162, 12.713, 1.882], [11.163, 3.285, 9.728], [3.658, 12.063, 9.499], [3.163, 3.728, 3.401], [0.015, 11.415, 7.037], [2.121, 6.933, 3.492], [1.706, 3.952, 13.497], [12.543, 5.779, 12.224], [3.94, 5.492, 6.401], [12.973, 9.541, 11.467], [5.754, 11.951, 3.101], [7.674, 3.186, 6.963], [14.14, 11.432, 0.251]], "Sb": [[13.568, 2.624, 6.745], [8.743, 10.845, 11.066], [3.16, 9.204, 6.856], [3.731, 8.002, 14.268], [12.094, 0.15, 7.365], [4.89, 12.86, 14.251], [2.805, 9.111, 11.713], [3.53, 2.43, 0.248], [12.351, 13.247, 3.175], [2.791, 0.097, 13.31], [3.987, 6.98, 10.142], [9.1, 8.621, 12.957], [10.761, 11.862, 14.307], [6.871, 6.497, 3.419], [1.876, 14.286, 6.788], [6.502, 3.043, 1.581], [5.554, 8.793, 8.556], [12.518, 9.535, 3.911], [7.589, 5.598, 0.724], [13.047, 3.826, 1.765], [7.276, 0.228, 4.662], [5.413, 5.812, 13.413], [6.33, 9.693, 1.687], [4.25, 1.232, 11.032]], "Se": [[2.506, 14.133, 9.795], [13.853, 13.299, 8.619], [12.599, 9.726, 14.158], [13.43, 4.006, 9.516], [12.166, 11.755, 5.364], [1.859, 11.1, 14.334], [10.447, 11.594, 2.327], [13.048, 9.755, 8.278], [4.214, 7.525, 4.94], [7.773, 10.72, 14.357], [0.15, 7.117, 1.147], [10.214, 4.123, 11.82], [5.665, 14.098, 2.046], [12.589, 4.842, 4.137], [1.723, 4.8, 4.957], [11.264, 11.607, 11.018], [10.918, 7.362, 1.598], [12.949, 13.447, 14.313], [3.547, 5.477, 1.86], [7.384, 12.191, 4.857], [1.804, 10.625, 9.098], [11.266, 7.727, 11.243], [6.973, 14.084, 10.884], [0.039, 8.522, 5.201], [6.418, 2.389, 13.061], [8.098, 8.856, 3.378], [4.028, 0.909, 5.81], [2.094, 1.876, 2.35], [10.565, 3.463, 0.81], [1.314, 2.133, 7.891], [7.783, 0.609, 7.23], [8.902, 4.906, 4.063], [14.468, 11.535, 2.651]], "Te": [[9.026, 9.611, 8.577], [6.825, 6.698, 7.103], [14.005, 2.553, 13.356], [10.18, 4.275, 7.506], [10.693, 8.094, 5.644], [10.827, 0.738, 9.926], [9.19, 0.073, 14.309], [6.965, 7.309, 11.564], [6.672, 3.63, 9.478], [1.969, 6.882, 8.093], [3.335, 11.349, 3.896], [0.006, 0.695, 4.745], [5.591, 3.46, 4.441], [4.977, 11.166, 11.576], [2.377, 3.59, 10.936], [10.05, 0.917, 4.047], [0.438, 7.058, 11.62], [5.285, 12.202, 7.525]]}}, "run_times": ["melt and quench on a learned NEP in LAMMPS, and an anneal on PET-MAD-S 1.6, 6 runs (100 atoms): 891 to 1,167 s each on 4 vCPUs (AMD EPYC).", "r²SCAN+rVV10 relaxation in VASP, 6 runs (100 atoms): 556 to 1,281 s each on 16 vCPUs (AMD EPYC, Intel Xeon).", "r²SCAN response to a field in VASP, with no result, 2 runs: 78 to 6,000 s each on 16 vCPUs (AMD EPYC).", "r²SCAN+rVV10 elastic constants in VASP, 6 runs (100 atoms): 780 to 1,326 s each on 16 vCPUs (AMD EPYC, Intel Xeon).", "HSE06 levels in VASP, 4 runs (100 atoms): 158 to 222 s each on 16 vCPUs (AMD EPYC, Intel Xeon).", "r²SCAN optical spectrum in VASP, 4 runs (100 atoms): 405 to 847 s each on 16 vCPUs (AMD EPYC, Intel Xeon).", "r²SCAN response to a field in VASP, 2 runs (100 atoms): 1,886 to 2,434 s each on 16 vCPUs (AMD EPYC, Intel Xeon).", "r²SCAN+rVV10 force constants in VASP, 2 runs (100 atoms): 466 to 699 s each on 16 vCPUs (AMD EPYC)."]}